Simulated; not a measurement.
{"material": "Zr₃In on InP(001)", "family": "metallic compounds on III–V and II–VI semiconductors", "design": {"semiconductor": "InP", "face": "(001)", "contact": "Zr3In"}, "name": "Zr₃In on InP(001)", "semiconductor": "InP", "semiconductor_face": "(001)", "contact": "Zr3In", "contact_structure": "relaxed from COD 1539279", "contact_space_group": "Pm-3m", "spin": "none, so any magnetic order is left out", "terminating_element": null, "segregated_element": null, "method": "Periodic cells of alternating semiconductor and contact, each with two interfaces and its own orientation of the contact, which takes the strain. The learned potential PET-MAD chose each cell's endings and arrangement. Our DFT code then relaxed all but the semiconductor's middle in r²SCAN (PAW, 480 eV). A barrier joins r²SCAN's Fermi level to the bulk's HSE06 band edges through the electrostatic potential in that middle, with spin–orbit coupling in the valence edge. It and the interface energy are means of the cell's two interfaces. The interface energy is against the bulk semiconductor and the strained contact, whose strain energy is the learned potential's, at the chemical potentials given, which are in the middle of any range that is left free, and against the pure element for any added atoms. That with no reservoir has each cell at the potentials that favour it least, of those that the two crystals allow. A relaxation has settled once its forces are under 0.12 eV/Å and the next step promises under 0.03 eV, or once they are under 0.35 eV/Å and two steps have gained under 0.03 eV.", "check_against_measurements": {"summary": "This method failed its comparison with measurements on such contacts. Against 47 published barriers of cleanly laid contacts on III–V crystals, nearly all pure metals and two on an antimony-covered face, it was 0.30 eV off (root mean square), and 0.19 eV too low on average. The difference between two contacts on one crystal was 0.22 eV off, which is worse than the 0.17 eV of predicting none, though the difference between two semiconductors under one metal did beat that. These compounds, the ordered alloys and interface energies are unchecked. So these values are this method's, and aren't known to be a real contact's.", "properties": {}}, "notes": ["every interface is clean and at 0 K; the search lets the outer 3 to 4 Å of each crystal mix, which for a reactive metal can take up most or all of the contact, as that may be only 11 Å thick", "the search is short and can miss the lowest arrangement, and the barriers have no image lowering or band bending", "the k-mesh is shifted to leave out the zone's centre, so states at a band's very edge aren't sampled; a negative barrier means that the Fermi level lies in the band, and its size is rough", "VASP supplied the band edges' small steps from the k-mesh to the true extrema, and the spin–orbit shift"], "caution": "Some of these results are doubtful; see the notes after them.", "electron_barrier_eV": 0.17, "hole_barrier_eV": 1.17, "hse06_band_gap_eV": 1.34, "interface_energy_J_per_m2": -0.99, "interface_energy_with_no_reservoir_J_per_m2": -0.7, "values_are": "means over the cells", "cells_without_a_result": 0, "barrier_standard_error_eV": 0.08, "barrier_standard_error_is": "from the difference between a cell's two interfaces", "chemical_potentials_against_the_elements_eV": {"In": -0.38, "P": -0.38, "Zr": -0.28}, "cells": [{"contact_face": "(100)", "contact_strains_percent": [-6.5, -6.5], "area_angstrom2": 69.7, "formula": "In44P37Zr41", "electron_barrier_eV": 0.09, "hole_barrier_eV": 1.25, "interface_energy_J_per_m2": -1.48, "k_mesh": [4, 4, 1], "largest_force_eV_per_angstrom": 0.031, "relaxation_settled": true, "thickest_mixed_layer_angstrom": 3.2, "contact_atoms": 53, "contact_atoms_over_3.6_angstrom_from_the_semiconductors": 26, "structure_from_the_learned_potential": {"lattice_angstrom": [[8.349, 0.0, 0.0], [0.0, 8.349, 0.0], [-2.125, 2.433, 41.944]], "species": ["In", "In", "In", "In", "Zr", "Zr", "Zr", "Zr", "P", "Zr", "Zr", "Zr", "Zr", "P", "P", "Zr", "Zr", "P", "P", "Zr", "In", "In", "In", "In", "P", "P", "P", "P", "In", "In", "In", "In", "P", "P", "P", "P", "In", "In", "In", "In", "P", "P", "P", "P", "In", "In", "In", "In", "P", "P", "P", "P", "In", "In", "In", "In", "P", "P", "P", "P", "In", "In", "In", "In", "P", "P", "P", "P", "In", "In", "In", "In", "P", "P", "P", "P", "In", "In", "In", "In", "Zr", "Zr", "P", "P", "Zr", "Zr", "Zr", "Zr", "P", "P", "Zr", "Zr", "Zr", "Zr", "In", "In", "In", "In", "Zr", "Zr", "Zr", "Zr", "Zr", "Zr", "Zr", "Zr", "In", "In", "In", "In", "Zr", "Zr", "Zr", "Zr", "Zr", "Zr", "Zr", "Zr", "Zr", "Zr", "Zr", "Zr"], "cartesian_positions_angstrom": [[6.325, 5.867, -16.439], [6.333, 1.813, -16.374], [2.154, 5.954, -16.354], [2.18, 1.717, -16.251], [4.215, 3.881, -15.869], [0.086, 3.86, -15.868], [4.296, 7.914, -15.818], [0.027, 8.013, -15.725], [6.316, 8.287, -14.075], [6.743, 2.485, -13.413], [5.825, 5.759, -13.418], [1.68, 2.587, -13.404], [2.558, 5.72, -13.397], [0.02, 4.756, -13.379], [4.2, 3.547, -13.285], [4.173, 0.652, -12.84], [8.329, 7.648, -12.592], [4.171, 6.74, -11.568], [0.033, 1.619, -11.48], [0.015, 4.102, -10.869], [5.796, 1.934, -10.499], [2.561, 1.941, -10.485], [6.453, 6.476, -10.362], [1.894, 6.487, -10.365], [6.331, 4.156, -9.03], [2.017, 4.163, -9.016], [6.254, 0.067, -8.762], [2.105, 0.068, -8.755], [4.176, 4.178, -7.485], [4.181, 8.322, -7.323], [-0.003, 4.15, -7.359], [0.0, 8.39, -7.351], [4.177, 6.21, -5.923], [4.176, 2.118, -5.94], [-0.001, 6.261, -5.926], [0.0, 2.099, -5.875], [6.262, 2.087, -4.428], [6.262, 6.262, -4.428], [2.087, 2.087, -4.428], [2.087, 6.262, -4.428], [6.262, 4.174, -2.952], [6.262, 0.0, -2.952], [2.087, 4.174, -2.952], [2.087, 0.0, -2.952], [0.0, 8.349, -1.476], [0.0, 4.174, -1.476], [4.174, 8.349, -1.476], [4.174, 4.174, -1.476], [0.0, 2.087, 0.0], [0.0, 6.262, 0.0], [4.174, 2.087, 0.0], [4.174, 6.262, 0.0], [2.087, 6.262, 1.476], [2.087, 2.087, 1.476], [6.262, 6.262, 1.476], [6.262, 2.087, 1.476], [2.087, 0.0, 2.952], [2.087, 4.174, 2.952], [6.262, 0.0, 2.952], [6.262, 4.174, 2.952], [4.174, 4.174, 4.428], [4.174, 8.349, 4.428], [0.0, 4.174, 4.428], [0.0, 0.0, 4.428], [4.149, 6.261, 5.92], [4.222, 2.086, 5.915], [-0.002, 6.261, 5.93], [-0.032, 2.085, 5.899], [6.281, 2.081, 7.461], [6.237, 6.257, 7.377], [2.086, 2.086, 7.276], [2.077, 6.266, 7.415], [6.304, 8.299, 8.882], [6.306, 4.21, 8.876], [2.12, 4.111, 8.901], [2.121, 0.066, 8.91], [8.335, 4.519, 10.465], [8.337, 8.017, 10.474], [4.312, 4.179, 10.491], [4.312, 0.025, 10.498], [2.028, 2.098, 10.687], [6.273, 6.276, 12.062], [2.12, 6.278, 13.123], [2.097, 2.104, 13.204], [0.478, 4.247, 13.381], [3.743, 4.246, 13.384], [0.48, 8.306, 13.388], [3.743, 8.309, 13.39], [6.288, 8.341, 13.6], [6.287, 4.213, 13.6], [6.287, 2.103, 15.295], [6.291, 6.279, 15.471], [2.12, 2.101, 15.742], [2.119, 6.274, 15.763], [0.029, 4.175, 16.294], [4.205, 4.178, 16.298], [0.032, 0.027, 16.3], [4.203, 0.026, 16.304], [2.115, 4.181, 18.553], [2.116, 8.371, 18.561], [6.295, 4.191, 18.485], [6.294, 8.361, 18.49], [0.013, 6.272, 18.509], [0.012, 2.102, 18.522], [4.225, 6.272, 18.512], [4.226, 2.102, 18.525], [0.03, 4.187, 20.924], [0.022, 8.366, 20.919], [4.213, 4.182, 20.916], [4.22, 8.37, 20.916], [2.117, 6.278, 20.922], [2.118, 2.103, 20.94], [6.297, 6.273, 20.908], [6.296, 2.107, 20.92], [2.107, 4.174, 23.368], [2.104, 8.377, 23.302], [6.321, 4.178, 23.361], [6.309, 8.364, 23.343], [0.035, 6.255, 23.34], [0.027, 2.12, 23.362], [4.215, 6.256, 23.258], [4.219, 2.12, 23.359]]}, "structure_relaxed_in_r2scan": {"lattice_angstrom": [[8.349, 0.0, 0.0], [0.0, 8.349, 0.0], [-2.174, 2.36, 42.019]], "species": ["In", "In", "In", "In", "Zr", "Zr", "Zr", "Zr", "P", "Zr", "Zr", "Zr", "Zr", "P", "P", "Zr", "Zr", "P", "P", "Zr", "In", "In", "In", "In", "P", "P", "P", "P", "In", "In", "In", "In", "P", "P", "P", "P", "In", "In", "In", "In", "P", "P", "P", "P", "In", "In", "In", "In", "P", "P", "P", "P", "In", "In", "In", "In", "P", "P", "P", "P", "In", "In", "In", "In", "P", "P", "P", "P", "In", "In", "In", "In", "P", "P", "P", "P", "In", "In", "In", "In", "Zr", "Zr", "P", "P", "Zr", "Zr", "Zr", "Zr", "P", "P", "Zr", "Zr", "Zr", "Zr", "In", "In", "In", "In", "Zr", "Zr", "Zr", "Zr", "Zr", "Zr", "Zr", "Zr", "In", "In", "In", "In", "Zr", "Zr", "Zr", "Zr", "Zr", "Zr", "Zr", "Zr", "Zr", "Zr", "Zr", "Zr"], "cartesian_positions_angstrom": [[6.352, 5.928, -16.474], [6.383, 1.903, -16.454], [2.188, 6.029, -16.445], [2.202, 1.795, -16.356], [4.215, 3.927, -15.843], [0.137, 3.955, -15.854], [4.324, 8.002, -15.83], [0.094, 8.102, -15.694], [6.32, 8.249, -14.083], [6.748, 2.468, -13.458], [5.819, 5.712, -13.426], [1.695, 2.559, -13.446], [2.557, 5.694, -13.428], [0.014, 4.782, -13.398], [4.225, 3.481, -13.296], [4.174, 0.666, -12.836], [8.326, 7.622, -12.599], [4.151, 6.726, -11.593], [0.051, 1.624, -11.49], [0.026, 4.129, -10.912], [5.799, 1.959, -10.528], [2.583, 1.956, -10.516], [6.43, 6.473, -10.37], [1.909, 6.471, -10.364], [6.318, 4.166, -9.02], [2.021, 4.16, -9.002], [6.25, 0.08, -8.774], [2.109, 0.076, -8.772], [4.174, 4.162, -7.487], [4.18, 8.306, -7.331], [-0.006, 4.155, -7.366], [0.003, 8.396, -7.378], [4.175, 6.198, -5.915], [4.174, 2.104, -5.925], [-0.001, 6.273, -5.922], [-0.002, 2.1, -5.876], [6.262, 2.087, -4.428], [6.262, 6.262, -4.428], [2.087, 2.087, -4.428], [2.087, 6.262, -4.428], [6.262, 4.174, -2.952], [6.262, 0.0, -2.952], [2.087, 4.174, -2.952], [2.087, 0.0, -2.952], [0.0, 8.349, -1.476], [0.0, 4.174, -1.476], [4.174, 8.349, -1.476], [4.174, 4.174, -1.476], [0.0, 2.087, 0.0], [0.0, 6.262, 0.0], [4.174, 2.087, 0.0], [4.174, 6.262, 0.0], [2.087, 6.262, 1.476], [2.087, 2.087, 1.476], [6.262, 6.262, 1.476], [6.262, 2.087, 1.476], [2.087, 0.0, 2.952], [2.087, 4.174, 2.952], [6.262, 0.0, 2.952], [6.262, 4.174, 2.952], [4.174, 4.174, 4.428], [4.174, 8.349, 4.428], [0.0, 4.174, 4.428], [0.0, 0.0, 4.428], [4.172, 6.262, 5.911], [4.246, 2.088, 5.908], [0.006, 6.262, 5.913], [-0.064, 2.088, 5.905], [6.269, 2.088, 7.526], [6.261, 6.264, 7.391], [2.088, 2.089, 7.235], [2.09, 6.264, 7.405], [6.28, 8.292, 8.937], [6.281, 4.234, 8.935], [2.104, 4.111, 8.847], [2.103, 0.067, 8.848], [8.364, 4.433, 10.474], [8.366, 8.103, 10.474], [4.212, 4.36, 10.476], [4.206, -0.176, 10.477], [2.089, 2.096, 10.75], [6.272, 6.276, 11.971], [2.092, 6.276, 13.131], [2.108, 2.102, 13.236], [0.472, 4.223, 13.386], [3.729, 4.239, 13.384], [0.473, 8.331, 13.386], [3.729, 8.312, 13.387], [6.277, 8.338, 13.551], [6.276, 4.212, 13.552], [6.273, 2.1, 15.284], [6.28, 6.276, 15.438], [2.111, 2.104, 15.757], [2.1, 6.277, 15.746], [-0.002, 4.181, 16.314], [4.21, 4.191, 16.313], [0.002, 0.025, 16.311], [4.208, 0.013, 16.314], [2.106, 4.176, 18.595], [2.109, 8.38, 18.614], [6.278, 4.206, 18.508], [6.28, 8.348, 18.503], [0.023, 6.282, 18.563], [0.008, 2.099, 18.565], [4.188, 6.278, 18.587], [4.211, 2.1, 18.549], [0.02, 4.187, 20.934], [-0.001, 8.368, 20.947], [4.196, 4.177, 20.937], [4.217, 8.378, 20.942], [2.109, 6.283, 20.936], [2.107, 2.097, 20.944], [6.281, 6.268, 20.931], [6.285, 2.113, 20.946], [2.096, 4.19, 23.37], [2.104, 8.362, 23.291], [6.307, 4.174, 23.326], [6.273, 8.377, 23.376], [0.013, 6.266, 23.293], [0.035, 2.115, 23.333], [4.204, 6.262, 23.23], [4.182, 2.117, 23.357]]}}, {"contact_face": "(100)", "contact_strains_percent": [4.5, 4.5], "area_angstrom2": 87.1, "formula": "In52P48Zr45", "electron_barrier_eV": 0.28, "hole_barrier_eV": 1.05, "interface_energy_J_per_m2": -0.8, "rough_electron_barriers_at_the_semiconductors_upper_and_lower_faces_from_the_field_in_its_middle_eV": [0.53, 0.03], "k_mesh": [4, 4, 1], "largest_force_eV_per_angstrom": 0.062, "relaxation_settled": true, "thickest_mixed_layer_angstrom": 2.3, "contact_atoms": 57, "contact_atoms_over_3.6_angstrom_from_the_semiconductors": 30, "structure_from_the_learned_potential": {"lattice_angstrom": [[4.174, 8.349, 0.0], [-8.349, 4.174, 0.0], [-0.104, -4.512, 39.786]], "species": ["Zr", "In", "Zr", "In", "Zr", "In", "Zr", "In", "Zr", "Zr", "Zr", "Zr", "Zr", "Zr", "Zr", "Zr", "P", "P", "P", "P", "P", "P", "Zr", "In", "In", "In", "In", "In", "P", "P", "P", "P", "P", "In", "In", "In", "In", "In", "P", "P", "P", "P", "P", "In", "In", "In", "In", "In", "P", "P", "P", "P", "P", "In", "In", "In", "In", "In", "P", "P", "P", "P", "P", "In", "In", "In", "In", "In", "P", "P", "P", "P", "P", "In", "In", "In", "In", "In", "P", "P", "P", "P", "P", "In", "In", "In", "In", "In", "P", "P", "P", "P", "P", "In", "In", "In", "In", "In", "P", "P", "P", "P", "P", "P", "P", "Zr", "Zr", "Zr", "Zr", "Zr", "Zr", "Zr", "Zr", "In", "Zr", "In", "Zr", "Zr", "Zr", "In", "In", "Zr", "Zr", "Zr", "Zr", "Zr", "Zr", "Zr", "Zr", "Zr", "Zr", "Zr", "Zr", "In", "In", "In", "In", "Zr", "Zr", "Zr", "Zr", "Zr", "Zr", "Zr", "Zr"], "cartesian_positions_angstrom": [[-5.894, 3.382, -15.781], [-4.96, 10.635, -15.757], [0.307, 5.44, -15.734], [-7.013, 6.591, -15.704], [-3.926, 7.558, -15.689], [-2.814, 4.429, -15.631], [-1.811, 1.344, -15.6], [-0.706, 8.595, -15.591], [-8.0, 4.372, -13.791], [-2.818, 9.766, -13.651], [1.408, 7.446, -13.589], [-5.035, 5.494, -13.536], [-1.681, 6.548, -13.456], [-5.998, 8.683, -13.395], [-0.657, 3.432, -13.337], [-4.039, 2.289, -13.313], [-3.824, 7.624, -12.975], [-1.789, 1.237, -12.774], [-2.907, 4.451, -12.678], [-7.065, 6.311, -12.106], [0.258, 5.675, -12.023], [-4.632, 10.763, -12.046], [-0.126, 0.421, -10.754], [-1.691, 10.217, -10.777], [-2.437, 6.243, -10.41], [-2.919, 2.299, -10.398], [1.886, 6.177, -10.134], [-5.373, 6.205, -10.136], [-6.358, 3.985, -9.046], [2.091, 8.459, -8.934], [-2.065, 8.38, -8.969], [-2.095, 4.187, -8.869], [-6.2, 8.27, -8.772], [-0.079, 8.351, -7.396], [-4.199, 4.176, -7.398], [-4.08, 8.396, -7.372], [0.033, -0.023, -7.358], [-0.009, 4.134, -7.387], [-4.182, 2.085, -5.928], [-4.18, 6.27, -5.933], [-4.169, 10.447, -5.894], [0.001, 2.064, -5.915], [0.011, 6.251, -5.942], [2.087, 6.262, -4.428], [-2.087, 2.087, -4.428], [-2.087, 6.262, -4.428], [-2.087, 10.436, -4.428], [-6.262, 6.262, -4.428], [2.087, 8.349, -2.952], [-2.087, 4.174, -2.952], [-2.087, 8.349, -2.952], [-6.262, 4.174, -2.952], [2.087, 4.174, -2.952], [-4.174, 8.349, -1.476], [0.0, 0.0, -1.476], [0.0, 4.174, -1.476], [0.0, 8.349, -1.476], [-4.174, 4.174, -1.476], [-4.174, 10.436, 0.0], [0.0, 2.087, 0.0], [0.0, 6.262, 0.0], [-4.174, 2.087, 0.0], [-4.174, 6.262, 0.0], [-2.087, 6.262, 1.476], [-2.087, 10.436, 1.476], [-6.262, 6.262, 1.476], [2.087, 6.262, 1.476], [-2.087, 2.087, 1.476], [-2.087, 8.349, 2.952], [-6.262, 4.174, 2.952], [2.087, 4.174, 2.952], [2.087, 8.349, 2.952], [-2.087, 4.174, 2.952], [0.0, 4.174, 4.428], [0.0, 8.349, 4.428], [-4.174, 4.174, 4.428], [-4.174, 8.349, 4.428], [0.0, 0.0, 4.428], [-0.016, 6.263, 5.909], [-4.158, 2.084, 5.913], [-4.24, 6.264, 5.911], [-4.106, 10.427, 5.902], [-0.004, 2.093, 5.927], [-6.304, 6.25, 7.446], [2.13, 6.246, 7.308], [-2.088, 2.094, 7.401], [-2.148, 6.321, 7.343], [-2.031, 10.402, 7.421], [2.163, 8.319, 8.81], [-2.143, 4.232, 8.829], [-6.215, 8.374, 8.878], [-6.336, 4.129, 8.931], [-2.09, 8.338, 8.952], [-0.004, 4.816, 10.115], [0.092, 7.695, 10.167], [-4.226, 4.468, 10.283], [-4.23, 11.817, 10.374], [-4.189, 8.652, 10.494], [-4.924, 6.326, 11.986], [-0.884, 4.017, 12.398], [1.222, 8.32, 12.459], [-4.12, 3.011, 12.541], [0.224, 0.89, 12.642], [-1.944, 7.337, 12.774], [2.344, 5.125, 12.83], [0.17, 6.17, 13.243], [1.283, 2.991, 13.378], [-2.99, 5.159, 13.425], [-1.92, 1.997, 13.476], [3.375, 7.199, 13.523], [-0.879, 9.347, 13.679], [-3.989, 8.227, 13.7], [-6.036, 4.164, 13.683], [-0.841, 4.097, 15.626], [0.169, 1.005, 15.622], [-2.961, 10.386, 15.64], [2.177, 5.131, 15.645], [-1.824, 7.136, 15.648], [-3.935, 3.087, 15.639], [1.252, 8.233, 15.659], [-5.029, 6.189, 15.716], [0.188, 6.159, 17.811], [-3.978, 8.27, 17.757], [-1.888, 2.014, 17.778], [-6.072, 4.094, 17.765], [-2.918, 5.124, 17.802], [1.212, 3.054, 17.808], [-0.845, 9.304, 17.742], [3.316, 7.225, 17.77], [-1.901, 7.23, 19.889], [2.288, 5.134, 19.875], [-3.98, 3.041, 19.872], [0.186, 0.963, 19.876], [-0.853, 4.087, 19.904], [-5.014, 6.19, 19.882], [1.234, 8.274, 19.876], [-2.936, 10.34, 19.849], [0.222, 6.176, 22.002], [-3.994, 8.293, 21.995], [-1.893, 2.004, 21.991], [-6.083, 4.078, 21.922], [-2.917, 5.111, 21.995], [1.222, 3.069, 21.988], [-0.836, 9.313, 21.978], [3.307, 7.224, 21.971]]}, "structure_relaxed_in_r2scan": {"lattice_angstrom": [[4.174, 8.349, 0.0], [-8.349, 4.174, 0.0], [-0.131, -4.497, 39.828]], "species": ["Zr", "In", "Zr", "In", "Zr", "In", "Zr", "In", "Zr", "Zr", "Zr", "Zr", "Zr", "Zr", "Zr", "Zr", "P", "P", "P", "P", "P", "P", "Zr", "In", "In", "In", "In", "In", "P", "P", "P", "P", "P", "In", "In", "In", "In", "In", "P", "P", "P", "P", "P", "In", "In", "In", "In", "In", "P", "P", "P", "P", "P", "In", "In", "In", "In", "In", "P", "P", "P", "P", "P", "In", "In", "In", "In", "In", "P", "P", "P", "P", "P", "In", "In", "In", "In", "In", "P", "P", "P", "P", "P", "In", "In", "In", "In", "In", "P", "P", "P", "P", "P", "In", "In", "In", "In", "In", "P", "P", "P", "P", "P", "P", "P", "Zr", "Zr", "Zr", "Zr", "Zr", "Zr", "Zr", "Zr", "In", "Zr", "In", "Zr", "Zr", "Zr", "In", "In", "Zr", "Zr", "Zr", "Zr", "Zr", "Zr", "Zr", "Zr", "Zr", "Zr", "Zr", "Zr", "In", "In", "In", "In", "Zr", "Zr", "Zr", "Zr", "Zr", "Zr", "Zr", "Zr"], "cartesian_positions_angstrom": [[-5.889, 3.334, -15.787], [-4.923, 10.602, -15.743], [0.329, 5.435, -15.696], [-6.995, 6.569, -15.686], [-3.882, 7.549, -15.767], [-2.799, 4.394, -15.613], [-1.795, 1.251, -15.667], [-0.722, 8.565, -15.599], [-7.971, 4.344, -13.775], [-2.772, 9.76, -13.581], [1.38, 7.409, -13.587], [-5.031, 5.452, -13.551], [-1.662, 6.504, -13.413], [-6.015, 8.695, -13.356], [-0.637, 3.407, -13.33], [-4.047, 2.261, -13.301], [-3.841, 7.593, -13.077], [-1.786, 1.202, -12.84], [-2.899, 4.428, -12.669], [-7.038, 6.304, -12.148], [0.273, 5.647, -11.98], [-4.679, 10.761, -12.104], [-0.168, 0.425, -10.767], [-1.59, 10.309, -10.74], [-2.474, 6.234, -10.412], [-2.766, 2.341, -10.438], [1.896, 6.204, -10.112], [-5.376, 6.275, -10.147], [-6.366, 4.043, -9.063], [2.102, 8.488, -8.913], [-2.071, 8.404, -8.998], [-2.116, 4.213, -8.83], [-6.214, 8.296, -8.742], [-0.092, 8.358, -7.413], [-4.222, 4.177, -7.4], [-4.075, 8.407, -7.383], [0.028, -0.02, -7.354], [-0.022, 4.148, -7.376], [-4.188, 2.086, -5.922], [-4.181, 6.28, -5.927], [-4.168, 10.448, -5.88], [0.003, 2.072, -5.903], [0.006, 6.269, -5.929], [2.087, 6.262, -4.428], [-2.087, 2.087, -4.428], [-2.087, 6.262, -4.428], [-2.087, 10.436, -4.428], [-6.262, 6.262, -4.428], [2.087, 8.349, -2.952], [-2.087, 4.174, -2.952], [-2.087, 8.349, -2.952], [-6.262, 4.174, -2.952], [2.087, 4.174, -2.952], [-4.174, 8.349, -1.476], [0.0, 0.0, -1.476], [0.0, 4.174, -1.476], [0.0, 8.349, -1.476], [-4.174, 4.174, -1.476], [-4.174, 10.436, 0.0], [0.0, 2.087, 0.0], [0.0, 6.262, 0.0], [-4.174, 2.087, 0.0], [-4.174, 6.262, 0.0], [-2.087, 6.262, 1.476], [-2.087, 10.436, 1.476], [-6.262, 6.262, 1.476], [2.087, 6.262, 1.476], [-2.087, 2.087, 1.476], [-2.087, 8.349, 2.952], [-6.262, 4.174, 2.952], [2.087, 4.174, 2.952], [2.087, 8.349, 2.952], [-2.087, 4.174, 2.952], [0.0, 4.174, 4.428], [0.0, 8.349, 4.428], [-4.174, 4.174, 4.428], [-4.174, 8.349, 4.428], [0.0, 0.0, 4.428], [-0.01, 6.265, 5.913], [-4.154, 2.084, 5.89], [-4.236, 6.274, 5.891], [-4.102, 10.426, 5.891], [0.005, 2.101, 5.911], [-6.293, 6.285, 7.443], [2.144, 6.237, 7.326], [-2.083, 2.1, 7.384], [-2.158, 6.359, 7.347], [-2.014, 10.403, 7.415], [2.198, 8.338, 8.79], [-2.171, 4.249, 8.786], [-6.185, 8.374, 8.918], [-6.305, 4.153, 8.876], [-2.066, 8.362, 8.97], [-0.025, 4.833, 10.058], [0.134, 7.695, 10.145], [-4.232, 4.448, 10.288], [-4.175, 11.817, 10.315], [-4.144, 8.831, 10.544], [-4.953, 6.233, 12.084], [-0.869, 4.008, 12.316], [1.185, 8.278, 12.461], [-4.137, 2.988, 12.512], [0.237, 0.803, 12.543], [-1.96, 7.303, 12.757], [2.337, 5.103, 12.818], [0.153, 6.135, 13.305], [1.237, 2.958, 13.371], [-2.972, 5.107, 13.432], [-1.911, 1.972, 13.421], [3.322, 7.199, 13.609], [-0.882, 9.33, 13.667], [-4.028, 8.156, 13.695], [-6.025, 4.167, 13.702], [-0.853, 4.078, 15.601], [0.134, 1.038, 15.628], [-2.957, 10.343, 15.62], [2.14, 5.091, 15.672], [-1.855, 7.083, 15.66], [-3.889, 3.078, 15.653], [1.219, 8.234, 15.65], [-5.037, 6.172, 15.732], [0.172, 6.171, 17.823], [-3.989, 8.246, 17.798], [-1.9, 1.984, 17.804], [-6.086, 4.082, 17.786], [-2.924, 5.118, 17.848], [1.201, 3.038, 17.828], [-0.856, 9.292, 17.755], [3.312, 7.223, 17.756], [-1.914, 7.228, 19.92], [2.284, 5.139, 19.876], [-3.992, 3.025, 19.896], [0.179, 0.93, 19.894], [-0.855, 4.078, 19.918], [-5.032, 6.178, 19.903], [1.224, 8.254, 19.896], [-2.95, 10.332, 19.876], [0.231, 6.152, 22.011], [-4.039, 8.288, 22.017], [-1.91, 1.985, 21.999], [-6.092, 4.079, 21.936], [-2.937, 5.096, 21.991], [1.222, 3.049, 22.007], [-0.831, 9.319, 22.012], [3.301, 7.212, 22.021]]}}, {"contact_face": "(100)", "contact_strains_percent": [-6.5, -6.5], "area_angstrom2": 87.1, "formula": "In55P45Zr55", "electron_barrier_eV": 0.1, "hole_barrier_eV": 1.24, "interface_energy_J_per_m2": -1.08, "rough_electron_barriers_at_the_semiconductors_upper_and_lower_faces_from_the_field_in_its_middle_eV": [0.23, -0.03], "k_mesh": [4, 4, 1], "largest_force_eV_per_angstrom": 0.064, "relaxation_settled": true, "thickest_mixed_layer_angstrom": 2.9, "contact_atoms": 70, "contact_atoms_over_3.6_angstrom_from_the_semiconductors": 40, "structure_from_the_learned_potential": {"lattice_angstrom": [[4.174, 8.349, 0.0], [-8.349, 4.174, 0.0], [-1.41, -1.052, 41.467]], "species": ["In", "In", "In", "In", "Zr", "Zr", "Zr", "In", "Zr", "Zr", "Zr", "Zr", "P", "Zr", "Zr", "Zr", "Zr", "P", "P", "Zr", "Zr", "P", "P", "Zr", "Zr", "In", "In", "In", "In", "In", "P", "P", "P", "P", "P", "In", "In", "In", "In", "In", "P", "P", "P", "P", "P", "In", "In", "In", "In", "In", "P", "P", "P", "P", "P", "In", "In", "In", "In", "In", "P", "P", "P", "P", "P", "In", "In", "In", "In", "In", "P", "P", "P", "P", "P", "In", "In", "In", "In", "In", "P", "P", "P", "P", "P", "In", "In", "In", "In", "In", "P", "P", "P", "P", "P", "In", "Zr", "In", "In", "In", "Zr", "In", "P", "P", "Zr", "Zr", "P", "Zr", "P", "Zr", "Zr", "P", "Zr", "Zr", "Zr", "Zr", "Zr", "In", "Zr", "Zr", "Zr", "In", "In", "In", "In", "Zr", "Zr", "Zr", "Zr", "Zr", "Zr", "Zr", "Zr", "Zr", "Zr", "In", "In", "In", "In", "In", "Zr", "Zr", "Zr", "Zr", "Zr", "Zr", "Zr", "Zr", "Zr", "Zr", "Zr", "Zr", "Zr", "Zr", "Zr"], "cartesian_positions_angstrom": [[-4.41, 5.993, -16.038], [-1.937, 2.651, -16.013], [1.468, 5.308, -15.936], [-1.164, 8.419, -15.896], [1.007, 2.326, -15.831], [-1.474, 5.478, -15.807], [-4.837, 3.078, -15.77], [-3.62, 11.868, -15.71], [-4.041, 8.891, -15.676], [1.774, 8.224, -15.636], [-5.785, 5.008, -13.388], [-2.89, 6.36, -13.358], [-1.003, 4.194, -13.338], [1.652, 3.834, -13.303], [-1.934, 9.938, -13.296], [3.012, 6.696, -13.181], [-0.001, 6.578, -13.175], [-4.138, 8.589, -13.117], [1.254, 8.81, -13.103], [-0.536, 1.549, -13.112], [-3.328, 3.066, -12.93], [-3.344, 11.945, -12.195], [-4.052, 5.167, -11.354], [-0.003, 8.644, -10.759], [-4.197, 7.675, -10.744], [-7.083, 6.232, -10.623], [-5.514, 2.894, -10.577], [1.679, 5.982, -10.564], [-1.477, 5.903, -10.519], [-1.751, 2.19, -10.336], [-2.129, 8.229, -9.123], [1.937, 8.228, -9.0], [-6.176, 8.25, -8.928], [-6.336, 4.464, -8.811], [-1.967, 4.145, -8.749], [-0.073, 8.338, -7.382], [-4.174, 4.263, -7.408], [-4.103, 8.363, -7.373], [-0.079, -0.059, -7.451], [0.078, 4.116, -7.3], [-4.2, 2.118, -5.963], [-4.154, 6.301, -5.893], [-4.181, 10.431, -5.934], [-0.005, 2.001, -5.907], [0.014, 6.26, -5.916], [2.087, 6.262, -4.428], [-2.087, 2.087, -4.428], [-2.087, 6.262, -4.428], [-2.087, 10.436, -4.428], [-6.262, 6.262, -4.428], [2.087, 8.349, -2.952], [-2.087, 4.174, -2.952], [-2.087, 8.349, -2.952], [-6.262, 4.174, -2.952], [2.087, 4.174, -2.952], [-4.174, 8.349, -1.476], [0.0, 0.0, -1.476], [0.0, 4.174, -1.476], [0.0, 8.349, -1.476], [-4.174, 4.174, -1.476], [-4.174, 10.436, 0.0], [0.0, 2.087, 0.0], [0.0, 6.262, 0.0], [-4.174, 2.087, 0.0], [-4.174, 6.262, 0.0], [-2.087, 6.262, 1.476], [-2.087, 10.436, 1.476], [-6.262, 6.262, 1.476], [2.087, 6.262, 1.476], [-2.087, 2.087, 1.476], [-2.087, 8.349, 2.952], [-6.262, 4.174, 2.952], [2.087, 4.174, 2.952], [2.087, 8.349, 2.952], [-2.087, 4.174, 2.952], [0.0, 4.174, 4.428], [0.0, 8.349, 4.428], [-4.174, 4.174, 4.428], [-4.174, 8.349, 4.428], [0.0, 0.0, 4.428], [0.012, 6.269, 5.935], [-4.221, 2.1, 5.882], [-4.181, 6.256, 5.942], [-4.149, 10.416, 5.916], [-0.007, 2.088, 5.898], [-6.292, 6.179, 7.402], [2.135, 6.222, 7.388], [-2.138, 2.201, 7.322], [-2.086, 6.238, 7.416], [-2.088, 10.422, 7.398], [2.266, 8.443, 8.674], [1.997, 4.093, 8.842], [-2.281, 4.196, 8.92], [-1.869, 8.37, 9.011], [-6.419, 4.076, 9.114], [-0.112, 4.046, 10.381], [0.546, 7.739, 10.411], [-4.448, 8.177, 10.552], [-0.262, 0.665, 10.597], [-4.32, 4.752, 10.607], [-1.565, 10.322, 10.786], [-1.942, 6.57, 11.263], [2.264, 6.333, 11.571], [0.808, 9.765, 11.835], [-0.881, 2.626, 13.03], [0.336, 5.477, 13.211], [-2.401, 10.611, 13.172], [-4.179, 6.438, 13.217], [-6.566, 7.426, 13.239], [-4.623, 9.434, 13.299], [-6.991, 4.795, 13.34], [-2.175, 4.748, 13.293], [-4.226, 3.244, 13.372], [2.15, 8.158, 13.444], [-1.038, 8.444, 13.472], [-2.148, 10.446, 15.752], [-5.542, 7.85, 15.796], [0.826, 9.974, 15.847], [-2.798, 4.6, 15.815], [-0.342, 1.173, 15.882], [0.387, 7.035, 15.914], [-2.614, 7.536, 15.99], [-5.715, 4.932, 16.037], [3.29, 6.603, 16.046], [-0.01, 4.115, 16.126], [-4.166, 6.23, 18.373], [1.653, 5.373, 18.412], [-0.88, 8.743, 18.321], [-3.32, 12.042, 18.365], [-1.67, 2.859, 18.353], [-1.287, 5.809, 18.386], [-3.798, 9.155, 18.37], [2.06, 8.314, 18.311], [-4.557, 3.273, 18.343], [-7.07, 6.617, 18.366], [-2.52, 7.471, 20.78], [-5.02, 10.818, 20.778], [0.827, 9.957, 20.755], [-5.848, 4.955, 20.772], [-0.005, 4.134, 20.784], [-2.924, 4.536, 20.77], [-5.436, 7.892, 20.792], [0.404, 7.056, 20.774], [-2.103, 10.384, 20.776], [-0.423, 1.207, 20.775], [-4.179, 6.196, 23.165], [1.699, 5.441, 23.224], [-0.863, 8.678, 23.199], [-3.369, 12.041, 23.218], [-1.666, 2.894, 23.184], [-1.24, 5.811, 23.204], [-3.784, 9.12, 23.234], [2.079, 8.302, 23.195], [-4.598, 3.25, 23.138], [-7.082, 6.675, 23.178]]}, "structure_relaxed_in_r2scan": {"lattice_angstrom": [[4.174, 8.349, 0.0], [-8.349, 4.174, 0.0], [-1.326, -1.085, 41.489]], "species": ["In", "In", "In", "In", "Zr", "Zr", "Zr", "In", "Zr", "Zr", "Zr", "Zr", "P", "Zr", "Zr", "Zr", "Zr", "P", "P", "Zr", "Zr", "P", "P", "Zr", "Zr", "In", "In", "In", "In", "In", "P", "P", "P", "P", "P", "In", "In", "In", "In", "In", "P", "P", "P", "P", "P", "In", "In", "In", "In", "In", "P", "P", "P", "P", "P", "In", "In", "In", "In", "In", "P", "P", "P", "P", "P", "In", "In", "In", "In", "In", "P", "P", "P", "P", "P", "In", "In", "In", "In", "In", "P", "P", "P", "P", "P", "In", "In", "In", "In", "In", "P", "P", "P", "P", "P", "In", "Zr", "In", "In", "In", "Zr", "In", "P", "P", "Zr", "Zr", "P", "Zr", "P", "Zr", "Zr", "P", "Zr", "Zr", "Zr", "Zr", "Zr", "In", "Zr", "Zr", "Zr", "In", "In", "In", "In", "Zr", "Zr", "Zr", "Zr", "Zr", "Zr", "Zr", "Zr", "Zr", "Zr", "In", "In", "In", "In", "In", "Zr", "Zr", "Zr", "Zr", "Zr", "Zr", "Zr", "Zr", "Zr", "Zr", "Zr", "Zr", "Zr", "Zr", "Zr"], "cartesian_positions_angstrom": [[-4.535, 6.048, -15.955], [-2.041, 2.68, -16.038], [1.389, 5.334, -15.922], [-1.216, 8.422, -15.888], [0.872, 2.393, -15.746], [-1.586, 5.494, -15.805], [-4.911, 3.076, -15.738], [-3.686, 11.946, -15.691], [-4.093, 8.972, -15.698], [1.718, 8.25, -15.609], [-5.84, 4.925, -13.33], [-2.934, 6.465, -13.364], [-0.842, 4.072, -13.532], [1.789, 3.772, -13.255], [-1.826, 9.885, -13.243], [2.977, 6.738, -13.158], [0.004, 6.532, -13.215], [-4.084, 8.702, -13.138], [1.124, 8.867, -13.14], [-0.562, 1.513, -12.996], [-3.268, 3.144, -12.96], [-3.388, 11.907, -12.057], [-4.064, 5.262, -11.356], [-0.032, 8.591, -10.803], [-4.188, 7.769, -10.78], [-7.066, 6.231, -10.573], [-5.404, 2.877, -10.55], [1.679, 5.922, -10.592], [-1.499, 5.88, -10.568], [-1.777, 2.17, -10.278], [-2.115, 8.201, -9.105], [1.948, 8.192, -9.019], [-6.204, 8.227, -8.913], [-6.297, 4.43, -8.798], [-1.955, 4.165, -8.727], [-0.059, 8.354, -7.394], [-4.157, 4.271, -7.399], [-4.105, 8.334, -7.383], [-0.069, -0.086, -7.473], [0.091, 4.118, -7.279], [-4.191, 2.121, -5.949], [-4.157, 6.295, -5.873], [-4.182, 10.414, -5.929], [-0.004, 1.985, -5.904], [0.013, 6.269, -5.901], [2.087, 6.262, -4.428], [-2.087, 2.087, -4.428], [-2.087, 6.262, -4.428], [-2.087, 10.436, -4.428], [-6.262, 6.262, -4.428], [2.087, 8.349, -2.952], [-2.087, 4.174, -2.952], [-2.087, 8.349, -2.952], [-6.262, 4.174, -2.952], [2.087, 4.174, -2.952], [-4.174, 8.349, -1.476], [0.0, 0.0, -1.476], [0.0, 4.174, -1.476], [0.0, 8.349, -1.476], [-4.174, 4.174, -1.476], [-4.174, 10.436, 0.0], [0.0, 2.087, 0.0], [0.0, 6.262, 0.0], [-4.174, 2.087, 0.0], [-4.174, 6.262, 0.0], [-2.087, 6.262, 1.476], [-2.087, 10.436, 1.476], [-6.262, 6.262, 1.476], [2.087, 6.262, 1.476], [-2.087, 2.087, 1.476], [-2.087, 8.349, 2.952], [-6.262, 4.174, 2.952], [2.087, 4.174, 2.952], [2.087, 8.349, 2.952], [-2.087, 4.174, 2.952], [0.0, 4.174, 4.428], [0.0, 8.349, 4.428], [-4.174, 4.174, 4.428], [-4.174, 8.349, 4.428], [0.0, 0.0, 4.428], [0.011, 6.264, 5.915], [-4.208, 2.094, 5.878], [-4.21, 6.255, 5.925], [-4.136, 10.416, 5.9], [-0.021, 2.091, 5.9], [-6.308, 6.164, 7.424], [2.138, 6.221, 7.368], [-2.147, 2.209, 7.352], [-2.101, 6.23, 7.384], [-2.072, 10.418, 7.403], [2.289, 8.431, 8.657], [2.0, 4.107, 8.832], [-2.289, 4.223, 8.921], [-1.818, 8.306, 8.968], [-6.354, 4.056, 9.108], [-0.128, 4.09, 10.36], [0.557, 7.76, 10.42], [-4.41, 8.286, 10.509], [-0.254, 0.618, 10.586], [-4.304, 4.739, 10.653], [-1.619, 10.237, 10.8], [-1.963, 6.71, 11.293], [2.279, 6.389, 11.61], [0.824, 9.793, 11.808], [-0.825, 2.613, 12.923], [0.344, 5.475, 13.174], [-2.366, 10.644, 13.169], [-4.131, 6.414, 13.253], [-6.545, 7.428, 13.193], [-4.562, 9.419, 13.258], [-6.917, 4.821, 13.268], [-2.138, 4.726, 13.29], [-4.166, 3.224, 13.4], [2.144, 8.208, 13.452], [-0.997, 8.484, 13.525], [-2.142, 10.452, 15.743], [-5.56, 7.873, 15.745], [0.851, 9.959, 15.878], [-2.79, 4.585, 15.827], [-0.317, 1.173, 15.851], [0.373, 7.035, 15.93], [-2.638, 7.522, 15.989], [-5.705, 4.963, 16.008], [3.286, 6.606, 16.034], [-0.011, 4.118, 16.119], [-4.176, 6.238, 18.435], [1.641, 5.386, 18.46], [-0.917, 8.731, 18.324], [-3.292, 12.066, 18.349], [-1.664, 2.83, 18.4], [-1.295, 5.781, 18.432], [-3.84, 9.164, 18.391], [2.047, 8.304, 18.338], [-4.536, 3.28, 18.362], [-7.07, 6.634, 18.371], [-2.521, 7.481, 20.796], [-5.013, 10.827, 20.799], [0.812, 9.952, 20.769], [-5.872, 4.962, 20.795], [-0.008, 4.127, 20.805], [-2.945, 4.538, 20.795], [-5.435, 7.894, 20.825], [0.403, 7.051, 20.792], [-2.111, 10.394, 20.767], [-0.428, 1.209, 20.781], [-4.202, 6.176, 23.177], [1.705, 5.455, 23.217], [-0.865, 8.663, 23.189], [-3.37, 12.063, 23.266], [-1.686, 2.895, 23.165], [-1.243, 5.793, 23.176], [-3.774, 9.123, 23.259], [2.101, 8.312, 23.185], [-4.643, 3.24, 23.129], [-7.116, 6.695, 23.197]]}}, {"contact_face": "(110)", "contact_strains_percent": [-0.8, -6.5], "area_angstrom2": 104.6, "formula": "In64P53Zr54", "electron_barrier_eV": 0.2, "hole_barrier_eV": 1.14, "interface_energy_J_per_m2": -0.61, "rough_electron_barriers_at_the_semiconductors_upper_and_lower_faces_from_the_field_in_its_middle_eV": [0.1, 0.29], "k_mesh": [4, 2, 1], "largest_force_eV_per_angstrom": 0.096, "relaxation_settled": true, "thickest_mixed_layer_angstrom": 1.9, "contact_atoms": 70, "contact_atoms_over_3.6_angstrom_from_the_semiconductors": 34, "structure_from_the_learned_potential": {"lattice_angstrom": [[8.349, 0.0, 0.0], [0.0, 12.523, 0.0], [-2.247, -0.189, 38.591]], "species": ["Zr", "In", "In", "Zr", "In", "Zr", "In", "Zr", "P", "P", "Zr", "Zr", "Zr", "Zr", "Zr", "Zr", "P", "P", "P", "P", "Zr", "Zr", "In", "In", "In", "In", "In", "In", "P", "P", "P", "P", "P", "P", "In", "In", "In", "In", "In", "In", "P", "P", "P", "P", "P", "P", "In", "In", "In", "In", "In", "In", "P", "P", "P", "P", "P", "P", "In", "In", "In", "In", "In", "In", "P", "P", "P", "P", "P", "P", "In", "In", "In", "In", "In", "In", "P", "P", "P", "P", "P", "P", "In", "In", "In", "In", "In", "In", "P", "P", "P", "P", "P", "P", "In", "In", "In", "In", "In", "In", "P", "P", "P", "P", "P", "P", "In", "In", "In", "In", "In", "In", "P", "P", "Zr", "Zr", "Zr", "Zr", "Zr", "Zr", "P", "P", "Zr", "Zr", "P", "In", "In", "In", "In", "Zr", "Zr", "Zr", "Zr", "Zr", "Zr", "Zr", "Zr", "Zr", "Zr", "In", "In", "In", "In", "Zr", "Zr", "Zr", "Zr", "Zr", "Zr", "Zr", "Zr", "Zr", "Zr", "Zr", "Zr", "In", "In", "In", "In", "Zr", "Zr", "Zr", "Zr", "Zr", "Zr", "Zr", "Zr", "Zr", "Zr", "Zr", "Zr"], "cartesian_positions_angstrom": [[2.21, 11.794, -15.064], [2.211, 2.265, -15.012], [6.434, 2.274, -14.976], [6.443, 11.766, -14.995], [2.275, 8.593, -14.978], [2.346, 5.394, -14.92], [6.424, 8.644, -14.741], [6.407, 5.497, -14.741], [0.211, 4.186, -13.713], [4.384, 4.195, -13.508], [4.132, 10.454, -13.136], [0.316, 10.402, -12.982], [4.27, 1.338, -13.017], [0.144, 1.302, -12.978], [0.619, 6.815, -12.946], [4.045, 6.861, -12.843], [2.206, 12.15, -12.474], [6.341, 11.96, -12.425], [6.547, 6.946, -12.369], [2.303, 8.756, -12.307], [2.181, 4.04, -12.027], [6.593, 4.23, -11.955], [6.018, 1.684, -10.561], [2.529, 1.6, -10.476], [6.864, 10.472, -10.259], [2.333, 6.434, -10.278], [1.48, 10.376, -10.12], [5.318, 6.465, -10.053], [6.257, 4.175, -9.194], [2.093, 4.017, -9.18], [6.19, 8.464, -8.791], [6.354, 12.494, -8.759], [2.145, 12.403, -8.718], [2.014, 8.34, -8.679], [4.257, 12.488, -7.316], [4.151, 4.129, -7.567], [4.127, 8.402, -7.27], [0.052, 12.598, -7.27], [0.002, 4.182, -7.615], [-0.094, 8.296, -7.28], [4.185, 2.116, -5.947], [4.178, 6.197, -5.966], [4.178, 10.456, -5.823], [0.004, 2.203, -5.929], [-0.011, 6.162, -5.936], [-0.005, 10.445, -5.882], [6.262, 10.436, -4.428], [6.262, 2.087, -4.428], [6.262, 6.262, -4.428], [2.087, 10.436, -4.428], [2.087, 2.087, -4.428], [2.087, 6.262, -4.428], [6.262, 0.0, -2.952], [6.262, 4.174, -2.952], [6.262, 8.349, -2.952], [2.087, 0.0, -2.952], [2.087, 4.174, -2.952], [2.087, 8.349, -2.952], [0.0, 8.349, -1.476], [0.0, 12.524, -1.476], [0.0, 4.174, -1.476], [4.174, 8.349, -1.476], [4.174, 12.524, -1.476], [4.174, 4.174, -1.476], [0.0, 10.436, 0.0], [0.0, 2.087, 0.0], [0.0, 6.262, 0.0], [4.174, 10.436, 0.0], [4.174, 2.087, 0.0], [4.174, 6.262, 0.0], [2.087, 6.262, 1.476], [2.087, 10.436, 1.476], [2.087, 2.087, 1.476], [6.262, 6.262, 1.476], [6.262, 10.436, 1.476], [6.262, 2.087, 1.476], [2.087, 8.349, 2.952], [2.087, 0.0, 2.952], [2.087, 4.174, 2.952], [6.262, 8.349, 2.952], [6.262, 0.0, 2.952], [6.262, 4.174, 2.952], [4.174, 4.174, 4.428], [4.174, 8.349, 4.428], [4.174, 12.524, 4.428], [0.0, 4.174, 4.428], [0.0, 8.349, 4.428], [0.0, 0.0, 4.428], [4.217, 6.252, 5.899], [4.216, 10.444, 5.9], [4.141, 2.086, 5.956], [-0.04, 6.252, 5.9], [-0.043, 10.445, 5.9], [0.03, 2.086, 5.957], [6.258, 2.087, 7.4], [6.262, 6.222, 7.441], [6.261, 10.473, 7.443], [2.085, 2.091, 7.518], [2.088, 6.217, 7.268], [2.086, 10.487, 7.266], [2.086, 8.352, 8.618], [6.263, 0.052, 8.954], [6.264, 4.12, 8.956], [6.263, 8.346, 8.958], [2.088, 4.26, 9.007], [2.085, 12.442, 9.006], [0.018, 5.235, 10.204], [4.163, 5.242, 10.206], [4.158, 11.466, 10.204], [0.02, 11.46, 10.212], [0.219, 8.353, 10.278], [3.95, 8.351, 10.282], [4.134, 2.093, 11.263], [0.038, 2.095, 11.263], [6.258, 9.899, 11.535], [6.266, 6.811, 11.538], [6.261, 0.566, 11.758], [6.264, 3.618, 11.758], [2.093, 3.683, 11.873], [2.086, 0.499, 11.872], [2.092, 6.32, 12.708], [2.089, 10.37, 12.681], [0.405, 8.351, 13.385], [3.776, 8.351, 13.39], [6.263, 8.352, 13.472], [4.309, 11.524, 13.71], [4.317, 5.189, 13.725], [8.216, 5.188, 13.725], [8.22, 11.524, 13.713], [4.14, 2.098, 13.898], [0.044, 2.097, 13.898], [6.272, 6.785, 15.397], [6.264, 0.564, 15.454], [2.086, 6.798, 15.441], [2.086, 0.519, 15.425], [6.268, 3.639, 15.477], [6.269, 9.934, 15.38], [2.089, 3.687, 15.44], [2.088, 9.921, 15.419], [4.158, 2.107, 17.096], [4.198, 8.356, 17.027], [0.024, 2.107, 17.102], [-0.013, 8.357, 17.038], [4.186, 5.211, 17.073], [4.182, 11.515, 17.046], [0.001, 5.212, 17.094], [-0.003, 11.513, 17.054], [6.267, 3.667, 18.773], [6.263, 9.914, 18.69], [2.095, 3.684, 18.77], [2.092, 9.896, 18.692], [6.264, 0.546, 18.711], [6.27, 6.792, 18.734], [2.089, 0.52, 18.717], [2.099, 6.814, 18.727], [4.178, 11.48, 20.341], [4.182, 5.24, 20.431], [0.0, 11.47, 20.342], [0.02, 5.248, 20.442], [4.166, 2.104, 20.393], [4.191, 8.371, 20.388], [0.01, 2.111, 20.414], [0.004, 8.364, 20.418], [6.252, 0.537, 21.952], [6.244, 6.829, 22.084], [2.092, 0.536, 21.986], [2.158, 6.845, 22.062], [6.233, 9.921, 22.063], [6.244, 3.708, 22.082], [2.121, 9.947, 22.054], [2.124, 3.668, 22.12]]}, "structure_relaxed_in_r2scan": {"lattice_angstrom": [[8.349, 0.0, 0.0], [0.0, 12.523, 0.0], [-2.257, -0.171, 38.615]], "species": ["Zr", "In", "In", "Zr", "In", "Zr", "In", "Zr", "P", "P", "Zr", "Zr", "Zr", "Zr", "Zr", "Zr", "P", "P", "P", "P", "Zr", "Zr", "In", "In", "In", "In", "In", "In", "P", "P", "P", "P", "P", "P", "In", "In", "In", "In", "In", "In", "P", "P", "P", "P", "P", "P", "In", "In", "In", "In", "In", "In", "P", "P", "P", "P", "P", "P", "In", "In", "In", "In", "In", "In", "P", "P", "P", "P", "P", "P", "In", "In", "In", "In", "In", "In", "P", "P", "P", "P", "P", "P", "In", "In", "In", "In", "In", "In", "P", "P", "P", "P", "P", "P", "In", "In", "In", "In", "In", "In", "P", "P", "P", "P", "P", "P", "In", "In", "In", "In", "In", "In", "P", "P", "Zr", "Zr", "Zr", "Zr", "Zr", "Zr", "P", "P", "Zr", "Zr", "P", "In", "In", "In", "In", "Zr", "Zr", "Zr", "Zr", "Zr", "Zr", "Zr", "Zr", "Zr", "Zr", "In", "In", "In", "In", "Zr", "Zr", "Zr", "Zr", "Zr", "Zr", "Zr", "Zr", "Zr", "Zr", "Zr", "Zr", "In", "In", "In", "In", "Zr", "Zr", "Zr", "Zr", "Zr", "Zr", "Zr", "Zr", "Zr", "Zr", "Zr", "Zr"], "cartesian_positions_angstrom": [[2.169, 11.772, -15.079], [2.237, 2.235, -15.032], [6.425, 2.222, -14.982], [6.504, 11.719, -15.018], [2.247, 8.574, -14.978], [2.304, 5.39, -14.999], [6.451, 8.605, -14.729], [6.434, 5.474, -14.767], [0.22, 4.146, -13.599], [4.361, 4.156, -13.555], [4.138, 10.469, -13.158], [0.349, 10.382, -12.941], [4.258, 1.339, -13.038], [0.177, 1.339, -13.006], [0.634, 6.818, -12.972], [4.041, 6.86, -12.962], [2.237, 12.169, -12.478], [6.361, 11.944, -12.461], [6.537, 6.934, -12.408], [2.34, 8.712, -12.33], [2.273, 4.087, -11.964], [6.507, 4.219, -11.963], [6.389, 1.628, -10.638], [2.058, 1.627, -10.509], [6.88, 10.432, -10.303], [2.222, 6.492, -10.313], [1.522, 10.408, -10.144], [5.272, 6.439, -10.104], [6.271, 4.163, -9.196], [2.138, 4.049, -9.134], [6.169, 8.429, -8.82], [6.347, 12.449, -8.768], [2.122, 12.424, -8.698], [2.027, 8.371, -8.672], [4.253, 12.522, -7.345], [4.198, 4.122, -7.568], [4.148, 8.408, -7.26], [0.027, 12.574, -7.254], [0.014, 4.196, -7.628], [-0.108, 8.28, -7.305], [4.19, 2.123, -5.934], [4.179, 6.204, -5.951], [4.175, 10.476, -5.831], [0.001, 2.2, -5.923], [-0.01, 6.163, -5.925], [-0.009, 10.42, -5.876], [6.262, 10.436, -4.428], [6.262, 2.087, -4.428], [6.262, 6.262, -4.428], [2.087, 10.436, -4.428], [2.087, 2.087, -4.428], [2.087, 6.262, -4.428], [6.262, 0.0, -2.952], [6.262, 4.174, -2.952], [6.262, 8.349, -2.952], [2.087, 0.0, -2.952], [2.087, 4.174, -2.952], [2.087, 8.349, -2.952], [0.0, 8.349, -1.476], [0.0, 12.524, -1.476], [0.0, 4.174, -1.476], [4.174, 8.349, -1.476], [4.174, 12.524, -1.476], [4.174, 4.174, -1.476], [0.0, 10.436, 0.0], [0.0, 2.087, 0.0], [0.0, 6.262, 0.0], [4.174, 10.436, 0.0], [4.174, 2.087, 0.0], [4.174, 6.262, 0.0], [2.087, 6.262, 1.476], [2.087, 10.436, 1.476], [2.087, 2.087, 1.476], [6.262, 6.262, 1.476], [6.262, 10.436, 1.476], [6.262, 2.087, 1.476], [2.087, 8.349, 2.952], [2.087, 0.0, 2.952], [2.087, 4.174, 2.952], [6.262, 8.349, 2.952], [6.262, 0.0, 2.952], [6.262, 4.174, 2.952], [4.174, 4.174, 4.428], [4.174, 8.349, 4.428], [4.174, 12.524, 4.428], [0.0, 4.174, 4.428], [0.0, 8.349, 4.428], [0.0, 0.0, 4.428], [4.21, 6.256, 5.898], [4.212, 10.442, 5.9], [4.138, 2.087, 5.937], [-0.036, 6.256, 5.899], [-0.037, 10.442, 5.901], [0.037, 2.087, 5.937], [6.262, 2.086, 7.374], [6.261, 6.236, 7.448], [6.262, 10.459, 7.452], [2.088, 2.087, 7.52], [2.087, 6.222, 7.292], [2.088, 10.476, 7.292], [2.088, 8.348, 8.659], [6.262, 0.057, 8.935], [6.263, 4.119, 8.93], [6.26, 8.345, 8.973], [2.088, 4.262, 8.987], [2.087, 12.437, 8.991], [-0.002, 5.141, 10.202], [4.177, 5.14, 10.203], [4.175, 11.542, 10.198], [0.0, 11.541, 10.199], [0.228, 8.346, 10.335], [3.943, 8.346, 10.341], [4.105, 2.092, 11.421], [0.07, 2.089, 11.418], [6.261, 9.931, 11.542], [6.263, 6.764, 11.541], [6.261, 0.568, 11.868], [6.262, 3.603, 11.888], [2.086, 3.727, 11.992], [2.089, 0.447, 11.979], [2.089, 6.361, 12.714], [2.088, 10.329, 12.696], [0.43, 8.349, 13.388], [3.744, 8.347, 13.395], [6.262, 8.348, 13.468], [4.27, 11.529, 13.818], [4.27, 5.182, 13.836], [8.254, 5.182, 13.833], [8.255, 11.529, 13.813], [4.087, 2.094, 14.049], [0.088, 2.097, 14.047], [6.272, 6.841, 15.484], [6.266, 0.548, 15.53], [2.079, 6.829, 15.552], [2.085, 0.53, 15.608], [6.266, 3.663, 15.56], [6.266, 9.877, 15.471], [2.079, 3.668, 15.628], [2.085, 9.89, 15.529], [4.19, 2.109, 17.184], [4.198, 8.352, 17.125], [-0.016, 2.112, 17.2], [-0.023, 8.351, 17.146], [4.201, 5.21, 17.197], [4.201, 11.509, 17.168], [-0.023, 5.216, 17.235], [-0.026, 11.513, 17.173], [6.252, 3.671, 18.9], [6.251, 9.904, 18.777], [2.096, 3.679, 18.862], [2.09, 9.902, 18.729], [6.257, 0.525, 18.802], [6.248, 6.793, 18.822], [2.09, 0.531, 18.788], [2.107, 6.802, 18.77], [4.156, 11.464, 20.4], [4.169, 5.231, 20.502], [0.011, 11.466, 20.393], [0.014, 5.243, 20.488], [4.138, 2.058, 20.4], [4.146, 8.364, 20.45], [0.029, 2.081, 20.465], [0.038, 8.369, 20.456], [6.243, 0.532, 21.95], [6.232, 6.816, 22.105], [2.094, 0.481, 22.023], [2.154, 6.821, 22.099], [6.251, 9.94, 22.045], [6.236, 3.698, 22.156], [2.091, 9.957, 22.111], [2.113, 3.688, 22.174]]}}], "notes_on_the_results": {"notes": ["at electron barriers under 0.09 eV the Fermi level is inside r²SCAN's own conduction band, whose electrons may hold the barrier up", "in all of its cells the two crystals have mixed, so the interface isn't abrupt: the barrier there is that of the mixed layer found, and not of the contact's own crystal and face, and the interface energy includes the heat of that reaction, as far as this thin cell and short search let it go", "the search could add or remove atoms at the chemical potentials given, as if from a reservoir, and the interface energy includes what that gained; had the two crystals been their only source, with pure elements left over, the same cells would give −0.70 J/m², or less if those elements reacted in turn"]}, "run_times": ["structure search with the learned potential PET-MAD, 5 runs (122 to 171 atoms): 601 to 912 s each on 16 vCPUs (AMD EPYC).", "r²SCAN relaxation in our DFT code, 4 runs (122 to 171 atoms): 183 to 619 s each on 16 vCPUs (AMD EPYC, Intel Xeon).", "r²SCAN single point in our DFT code (122 atoms): 1,310 s on 16 vCPUs (Intel Xeon).", "r²SCAN single point in our DFT code, 3 runs (145 to 171 atoms): 112 to 176 s each on 60 vCPUs (AMD EPYC, Intel Xeon)."]}